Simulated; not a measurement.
{"formula": "AgCuBr2", "space_group": "Cm", "property": "band gap", "method": {"name": "HSE06, without phonons or spin–orbit coupling, but for the values that name the coupling", "program": "dft", "known_error": "In our tests on 80 compounds of Cu or Ag, HSE06 missed the measured gap by 0.35 eV on average, and was usually too narrow."}, "notes": ["Coordinates of k are in the reciprocal axes of the conventional cell.", "The remaining notes are on the crystal's structure and ground state.", "r²SCAN binds monovalent Cu in halides too weakly against divalent Cu and the metal, by 0.3 to 0.5 eV for each Cu atom in our tests against measurement. So it makes the real CuCl, CuBr and CuI unstable, and halides with less Cu too stable."], "values": {"band_gap_eV": 2.4, "gap_type": "indirect", "valence_top_at": "zone-boundary point k = (1, 0, 0)", "conduction_bottom_at": "Γ", "least_direct_gap_eV": 2.56, "least_direct_gap_at": "Γ", "band_gap_with_spin_orbit_eV": 2.39}, "structure": {"cell": {"a": 13.849, "b": 3.803, "c": 3.912, "beta": 97.38}, "sites": [["Ag", "2a", 0, 0, 0], ["Cu", "2a", 0.4373, 0, 0.4471], ["Br", "2a", 0.6007, 0, 0.6831], ["Br", "2a", 0.834, 0, 0.2951]], "relaxed_in": "r²SCAN+rVV10", "starting_structure": "a calculated one from the Alexandria database"}, "ground_state": {"method": "r²SCAN+rVV10", "program": "dft", "energy_above_hull_meV_per_atom": 76, "band_gap_eV": 1.38, "magnetic_order": "none"}, "notes_on_the_results": {"notes": ["The gap with spin–orbit coupling is HSE06's, less the 0.01 eV that the coupling takes from the gap in r²SCAN on this structure."]}, "run_times": {"this_property": ["HSE06 single point with band energies (4 atoms, 147 k-points, bands at 3 k-points): 10 s on 16 vCPUs (AMD EPYC).", "r²SCAN single point, 2 runs (4 atoms): 4 s (100 k-points) and 18 s (400 k-points) on 4 vCPUs.", "r²SCAN single point with band energies, 2 runs (4 atoms, 100 k-points): 5 s (bands at 20 k-points) and 14 s (bands at 180 k-points) on 4 vCPUs.", "r²SCAN+SOC single point with band energies (4 atoms, 100 k-points, with a search for the band edges over many further k-points): 14 s on 16 vCPUs (Intel Xeon).", "Together these used 9.1 vCPU-minutes.", "Of these, the runs added for a study of the band edges with spin–orbit coupling (methods run: r²SCAN, r²SCAN+SOC) used 6.5 vCPU-minutes.", "A calculation may also rest on runs that weren't added for it."]}}